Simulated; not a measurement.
{"formula": "La2Ge3", "space_group": "Immm", "property": "orbital make-up of the electronic states", "method": {"name": "r²SCAN, with Löwdin's projections of the states", "program": "our DFT code", "known_error": "In our tests on 61 crystals, our DFT code and VASP agreed within 0.05 eV on a centre and 1 point on a share nine times in ten, but another choice of orbitals often changes a share by 10 to 60% of itself, and typically moves a centre by 0.1 eV, or by 0.3 for an early metal's d and 0.7 for a metal's p."}, "notes": ["Our DFT code projects the states on free atoms' orbitals, made orthogonal by Löwdin's method, and our own script averages over energy, so counts and shares are approximate.", "A shell's centre is the mean energy of the middle 80% of its filled states, over all its element's atoms, and its marks are the means around their 10% and 90% points. Its count includes its share of the bonds, so a formally empty shell has one too.", "Energies are from the Fermi level, and states are counted down to −12 eV, or −17 for La 5d, Ge 4s and Ge 4p. A shell may have gaps between its marks, so its centre is a mean and needn't be a level. Weight in a distant band can pull a mark far out, and the centre too.", "Densities of states are of both spins, and are converged to about 5%, except beside narrow peaks and in dips. Those at the Fermi level are averaged over about 0.1 eV, so beside a steep edge they take in its tail.", "The rest of the states lies in shells that aren't named, such as most elements' outer s, or in no orbital, as between the atoms. Most metals' empty p shells aren't projected on, so their neighbours' counts and shares take in part of that weight.", "The d shell of La is wide enough to take in part of the neighbours' states, so its weight in the filled states and at the Fermi level can be too high.", "The f shell of La is empty in the free atom, so its count is mixed in from other states, and its weight in the filled states and at the Fermi level depends much on the projection."], "values": {"filled_shells": {"La 5d": {"electrons_per_atom": 2.1, "centre_eV": -2.17, "lower_mark_eV": -7.9, "upper_mark_eV": -0.5}, "La 4f": {"electrons_per_atom": 0.2, "centre_eV": -1.49, "lower_mark_eV": -5.2, "upper_mark_eV": -0.3}, "Ge 4s": {"electrons_per_atom": 1.4, "centre_eV": -8.01, "lower_mark_eV": -9.9, "upper_mark_eV": -3.7}, "Ge 4p": {"electrons_per_atom": 2.7, "centre_eV": -2.25, "lower_mark_eV": -6.2, "upper_mark_eV": -0.7}}, "states_at_the_fermi_level_per_eV_per_atom": 0.32, "mean_states_per_eV_per_atom_in_ranges_from_the_fermi_level": {"−1.5 to 0 eV": 0.71, "−0.3 to 0 eV": 0.34, "0 to 0.3 eV": 0.34, "0 to 1.5 eV": 0.5}, "shares_at_the_fermi_level_percent": {"La 5d": 47, "Ge 4p": 35, "La 4f": 6, "Ge 4s": 5, "the rest": 6}, "states_at_the_fermi_level_per_eV_per_atom_of_its_element": {"La 5d": 0.38, "La 4f": 0.047, "Ge 4s": 0.029, "Ge 4p": 0.19}}, "structure": {"cell": {"a": 4.328, "b": 6.459, "c": 9.001}, "sites": [["La", "4i", 0, 0, 0.2753], ["Ge", "2b", 0, 0.5, 0.5], ["Ge", "4g", 0, 0.3014, 0]], "relaxed_in": "r²SCAN", "starting_structure": "a calculated one from the Alexandria database"}, "ground_state": {"method": "r²SCAN", "program": "our DFT code", "energy_above_hull_meV_per_atom": 65, "magnetic_order": "none"}, "notes_on_the_results": {"notes": ["Within 1.5 eV of the Fermi level the density of states, per eV and atom and averaged over about 0.1 eV, is highest (1.08) at the lower end of that range. Within 1.5 eV of the Fermi level it is lowest (0.27) at +0.85 eV.", "The remaining notes are on the crystal's structure and ground state.", "Another structure of this formula, one built by analogy with a form of La₂Sn₃, in space group P-1, lies 51 meV per atom below the crystal."]}, "run_times": {"this_property": ["Our DFT code, r²SCAN single point with density of states (5 atoms, 10×10×10 k-mesh, 18×18×18 k-mesh for the density of states): 38 s on 16 vCPUs (Intel Xeon)."]}}